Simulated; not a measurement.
{"formula": "CsLiCdF4", "space_group": "P2_1/m", "property": "effective masses", "method": {"name": "r²SCAN without spin–orbit coupling or phonons, as the bare bands' conductivity masses, averaged over each edge's carriers at 300 K", "program": "The DFT code and BoltzTraP2 26.3.1", "known_error": "We have no test on bands as narrow as its holes', whose masses depend strongly on the functional, and whose real carriers often hop as small polarons, while in our tests the electrons' masses of 12 semiconductors were 8% off HSE06's."}, "notes": ["A carrier's mass is the harmonic mean over directions.", "The distance to the next band is the least at one k-point, among the states within 0.1 eV of the edge.", "Values are capped at 50 mₑ. A heavier mass is only rough, and the interpolation's noise can make it far too light.", "Coordinates of k are in the reciprocal axes of the conventional cell.", "The remaining notes are on the crystal's structure and ground state.", "The gap of a halide in r²SCAN is typically 25 to 35% too narrow, by our tests."], "structure": {"cell": {"a": 5.433, "b": 5.698, "c": 7.469, "beta": 97.23}, "sites": [["Cs", "2e", 0.2296, 0.25, 0.082], ["Li", "2e", 0.3442, 0.25, 0.6698], ["Cd", "2e", 0.8158, 0.25, 0.5382], ["F", "2e", 0.4196, 0.25, 0.4436], ["F", "2e", 0.6499, 0.25, 0.8037], ["F", "4f", 0.1158, 0.0094, 0.6818]], "relaxed_in": "r²SCAN", "starting_structure": "a calculated one from the Alexandria database"}, "values": {"electron_mass_mₑ": 0.59, "electron_masses_by_direction_mₑ": {"at 7° from the normal to the ab plane": 0.67, "across that direction": 0.56}, "electron_density_of_states_mass_mₑ": 0.58, "effective_density_of_conduction_states_at_300_K_per_cm3": 1.1e+19, "conduction_bottom_at": "Γ", "distance_to_the_next_conduction_band_eV": 2.62, "hole_mass_mₑ": 20, "hole_masses_by_direction_mₑ": {"along c": 12, "along b": 19, "normal to the bc plane": "over 50"}, "hole_density_of_states_mass_mₑ": 24, "effective_density_of_valence_states_at_300_K_per_cm3": 2.9e+21, "valence_top_at": "near k = (0, 0.17, 0)", "distance_to_the_next_valence_band_eV": 0.0}, "ground_state": {"method": "r²SCAN", "program": "dft", "energy_above_hull_meV_per_atom": 77, "magnetic_order": "none"}, "notes_on_the_results": {"notes": ["The valence band comes within 0.02 eV of its top at Γ too.", "Holes, whose edge lies at a point near k = (0, 0.17, 0): 12.5 mₑ along c, 18.6 along b and 65 normal to the bc plane, with a harmonic mean of 20.1. Their band comes within 0.02 eV of that edge at Γ, where the gap counts as direct. Their density-of-states mass, with all bands and valleys, is 23.9 mₑ. At the edge's own wavevector, the next band lies 0.11 eV lower. Among the states within 0.1 eV of the edge, that vertical distance falls to zero."]}, "run_times": {"this_property": ["r²SCAN single point with band energies, 5 runs (14 atoms, 36 k-points): from 9 s (bands at 73 k-points) to 35 s (bands at 320 k-points) on 16 vCPUs (Intel Xeon), summing to 1.8 min.", "r²SCAN single point with band energies (14 atoms, 36 k-points, bands at 1 k-point): 10 s on 4 vCPUs (Intel Xeon).", "BoltzTraP2, band interpolation and Boltzmann transport (14 atoms, 8 bands, 520 irreducible k-points): 6 s on 4 vCPUs (Intel Xeon).", "Together these used 29 vCPU-minutes."]}}